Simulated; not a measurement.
{"formula": "Tb8Rh5C12", "space_group": "C2/m", "property": "electric field gradients and quadrupole couplings", "method": {"name": "r²SCAN", "program": "our DFT code", "known_error": "In our tests on 74 crystals, 83 quadrupole couplings of various elements lay typically 10% from the measured ones, and within 25% four times in five, though small ones can be far off."}, "notes": ["The gradients are for atoms at rest. Vzz is the tensor's principal value of largest size. A site's number counts its element's sites in the structure's order.", "In our tests on five metals of lanthanides with 4f in the core, each relaxed in both codes, our DFT code's and VASP's gradients at atoms other than the lanthanide and Pt differed by up to a quarter, and small ones and their asymmetries by more.", "The remaining notes are on the crystal's structure and ground state.", "Tb is calculated as trivalent, with its 4f electrons held in the core, so their moment and levels are left out. Its PAW file is pslibrary's, regenerated with an added f projector that was set by agreement with VASP."], "caution": "Some of these results are doubtful; see the notes after them.", "structure": {"cell": {"a": 27.856, "b": 3.573, "c": 7.408, "beta": 93.5}, "sites": [["Tb", "4i", 0.294, 0, 0.8809], ["Tb", "4i", 0.3008, 0, 0.3907], ["Tb", "4i", 0.4122, 0, 0.1717], ["Tb", "4i", 0.4532, 0, 0.7067], ["Rh", "2a", 0, 0, 0], ["Rh", "4i", 0.1089, 0, 0.4876], ["Rh", "4i", 0.1168, 0, 0.1269], ["C", "4i", 0.023, 0, 0.7559], ["C", "4i", 0.048, 0, 0.6147], ["C", "4i", 0.1591, 0, 0.882], ["C", "4i", 0.168, 0, 0.3474], ["C", "4i", 0.207, 0, 0.8703], ["C", "4i", 0.2158, 0, 0.3672]], "relaxed_in": "r²SCAN", "starting_structure": "a calculated one from the Materials Project"}, "values": {"sites": {"Tb1": {"Vzz_1e21_V_per_m2": null}, "Tb2": {"Vzz_1e21_V_per_m2": null}, "Tb3": {"Vzz_1e21_V_per_m2": null}, "Tb4": {"Vzz_1e21_V_per_m2": null}, "Rh1": {"Vzz_1e21_V_per_m2": -14.1, "asymmetry": 0.23}, "Rh2": {"Vzz_1e21_V_per_m2": -22.5, "asymmetry": 0.27}, "Rh3": {"Vzz_1e21_V_per_m2": 11.5, "asymmetry": 0.37}, "C1": {"Vzz_1e21_V_per_m2": -3.68, "asymmetry": 0.01, "Vzz_axis": "towards a neighbouring C"}, "C2": {"Vzz_1e21_V_per_m2": -4.15, "asymmetry": 0.14, "Vzz_axis": "towards a neighbouring C"}, "C3": {"Vzz_1e21_V_per_m2": -4.39, "asymmetry": 0.02, "Vzz_axis": "along a (towards a neighbouring C)"}, "C4": {"Vzz_1e21_V_per_m2": -4.37, "asymmetry": 0.53, "Vzz_axis": "along a (towards a neighbouring C)"}, "C5": {"Vzz_1e21_V_per_m2": -3.68, "asymmetry": 0.62, "Vzz_axis": "towards a neighbouring C"}, "C6": {"Vzz_1e21_V_per_m2": -3.47, "asymmetry": 0.36, "Vzz_axis": "along a (towards a neighbouring C)"}}}, "ground_state": {"method": "r²SCAN", "program": "our DFT code", "energy_above_hull_meV_per_atom": 0, "magnetic_order_without_4f_moments": "none"}, "notes_on_the_results": {"notes": ["In 10²¹ V/m², Vzz comes out as −5.47 (asymmetry 0.58) at Tb1, −11.0 (asymmetry 0.10) at Tb2, +9.49 (asymmetry 0.08) at Tb3 and +17.7 (asymmetry 0.13) at Tb4. That isn't given as a value, since the 4f electrons are frozen as a round shell, which leaves out their own gradient.", "By Löwdin's projections, C2's p orbital along the axis of Vzz holds 1.21 electrons, and the two across it 1.00 each on average; C3's p orbital along the axis of Vzz holds 1.19 electrons, and the two across it 1.00 each on average; C4's p orbital along the axis of Vzz holds 1.19 electrons, and the two across it 1.00 each on average. These counts move charge from anions to cations, so they compare only between sites with like neighbours, and to about 0.03 electron. In our tests such counts followed large changes of a gradient, but not always those of about 10%.", "At Rh1, Rh2 and Rh3, a coarser mesh of k-points may change the gradient by up to a quarter, or by 0.04 × 10²¹ V/m² where it is small."]}, "run_times": {"this_property": ["Our DFT code, r²SCAN single point with electric field gradients, 2 runs (25 atoms): 28 s (144 k-points) and 33 s (320 k-points) on 16 vCPUs (AMD EPYC).", "Our DFT code, r²SCAN single point (25 atoms, 315 k-points): 34 s on 16 vCPUs (AMD EPYC).", "Together these used 25 vCPU-minutes."]}}